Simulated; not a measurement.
{"formula": "YCuGeSe3", "space_group": "Cmcm", "property": "orbital make-up of the electronic states", "method": {"name": "r²SCAN, with Löwdin's projections of the states", "program": "our DFT code", "known_error": "In our tests on 61 crystals, our DFT code and VASP agreed within 0.05 eV on a centre and 1 point on a share nine times in ten, but another choice of orbitals often changes a share by 10 to 60% of itself, and typically moves a centre by 0.1 eV, or by 0.3 for an early metal's d and 0.7 for a metal's p."}, "notes": ["Our DFT code projects the states on free atoms' orbitals, made orthogonal by Löwdin's method, and our own script averages over energy, so counts and shares are approximate.", "A shell's centre is the mean energy of the middle 80% of its filled states, over all its element's atoms, and its marks are the means around their 10% and 90% points. Its count includes its share of the bonds, so a formally empty shell has one too.", "Energies are from the valence-band top, and states are counted down to −12 eV, or −17 for Y 4d, Ge 4s, Ge 4p and Se 4p. A shell may have gaps between its marks, so its centre is a mean and needn't be a level. Weight in a distant band can pull a mark far out, and the centre too.", "The shares of the highest filled and the lowest empty state are means over any states that are degenerate with them. Those within 0.3 eV can differ, since a flatter band nearby can outweigh that state.", "The rest of the states lies in shells that aren't named, such as most elements' outer s, or in no orbital, as between the atoms. Most metals' empty p shells aren't projected on, so their neighbours' counts and shares take in part of that weight.", "The d shell of Y is wide enough to take in part of the neighbours' states, so its weight in the filled states can be too high.", "These states are calculated without spin–orbit coupling, which would split Se 4p.", "The remaining notes are on the crystal's structure and ground state.", "r²SCAN puts Cu's and Ag's filled d levels too high, so such a compound's gap is typically 0.6 to 1.1 eV too narrow, and can close."], "caution": "The crystal's structure or ground state is in some doubt; see the notes after the results.", "values": {"filled_shells": {"Y 4d": {"electrons_per_atom": 1.9, "centre_eV": null, "lower_mark_eV": null, "upper_mark_eV": -1.2}, "Cu 3d": {"electrons_per_atom": 9.6, "centre_eV": -2.72, "lower_mark_eV": -3.9, "upper_mark_eV": -1.2}, "Ge 4s": {"electrons_per_atom": 1.9, "centre_eV": -7.37, "lower_mark_eV": -10.0, "upper_mark_eV": -1.9}, "Ge 4p": {"electrons_per_atom": 1.8, "centre_eV": null, "lower_mark_eV": null, "upper_mark_eV": -1.7}, "Se 4p": {"electrons_per_atom": 4.6, "centre_eV": -2.9, "lower_mark_eV": -5.0, "upper_mark_eV": -1.0}}, "shares_within_0.3_eV_of_the_valence_band_top_percent": {"Se 4p": 68, "Cu 3d": 24, "Y 4d": 3, "Ge 4s": 1, "Ge 4p": 1, "the rest": 3}, "shares_within_0.3_eV_of_the_conduction_band_bottom_percent": {"Ge 4p": 42, "Se 4p": 25, "Y 4d": 17, "Cu 3d": 9, "Ge 4s": 2, "the rest": 5}, "shares_of_the_highest_filled_state_percent": {"Se 4p": 74, "Cu 3d": 24, "the rest": 2}, "shares_of_the_lowest_empty_state_percent": {"Ge 4p": 60, "Se 4p": 19, "Cu 3d": 8, "Y 4d": 5, "Ge 4s": 2, "the rest": 5}}, "structure": {"cell": {"a": 3.896, "b": 13.548, "c": 10.702}, "sites": [["Y", "4a", 0, 0, 0], ["Cu", "4c", 0, 0.4633, 0.25], ["Ge", "4c", 0, 0.8096, 0.25], ["Se", "4c", 0, 0.075, 0.25], ["Se", "8f", 0, 0.3544, 0.0673]], "relaxed_in": "r²SCAN", "starting_structure": "a calculated one from the Open Quantum Materials Database"}, "ground_state": {"method": "r²SCAN", "program": "our DFT code", "energy_above_hull_meV_per_atom": 146, "magnetic_order": "none"}, "notes_on_the_results": {"notes": ["Part of Y 4d lies far down, among the s bands, which pull its lower mark down to −11.9 eV, and can pull its centre too, which comes out at −3.71 eV, so neither is given as a value.", "Part of Ge 4p lies far down, among the s bands, which pull its lower mark down to −10.7 eV, and can pull its centre too, which comes out at −4.08 eV, so neither is given as a value.", "The remaining notes are on the crystal's structure and ground state.", "The crystal's relaxation moved far from the starting structure."]}, "run_times": {"this_property": ["Our DFT code, r²SCAN single point with density of states (12 atoms, 192 k-points, 1,350-point k-mesh for the density of states): 46 s on 16 vCPUs (AMD EPYC)."]}}